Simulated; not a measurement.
{"formula": "PbO", "space_group": "Pbcm", "property": "lattice thermal conductivity", "of": {"temperature_K": 600}, "method": {"name": "the phonons' Boltzmann equation with three-phonon, four-phonon and isotope scattering, and wave-like tunnelling between branches, on forces from r²SCAN+rVV10", "program": "The DFT code, phono3py 4.13 and FourPhonon 1.3, with our own scripts for the force constants", "known_error": "In our tests near 300 K, some in PBEsol, crystals that were too anharmonic for this method or had imaginary modes came out at 0.3 to 4 times the measured value."}, "notes": ["Wavevectors q are in the reciprocal axes of the conventional cell.", "The vibrations are calculated without spin–orbit coupling, which can shift them with such heavy atoms.", "The remaining notes are on the crystal's structure and ground state.", "The crystal's relaxation began in space group Pca2_1 with 8 atoms in the primitive cell, and ended within 0.03 Å of the higher symmetry of space group Pbcm.", "The gap in r²SCAN+rVV10 is typically 20 to 30% too narrow, by our tests.", "With spin–orbit coupling a gap in r²SCAN+rVV10 is usually too narrow, so it needn't be nearer the real one than the gap without."], "caution": "Some of these results are doubtful; see the notes after them.", "values": {"conductivity_W_per_m_K": null}, "structure": {"cell": {"a": 5.93, "b": 5.508, "c": 4.706}, "sites": [["Pb", "4d", 0.2298, 0.0109, 0.25], ["O", "4d", 0.1329, 0.407, 0.25]], "relaxed_in": "r²SCAN+rVV10", "starting_structure": "a calculated one from the Materials Project"}, "ground_state": {"method": "r²SCAN+rVV10", "program": "dft", "energy_above_hull_meV_per_atom": 0, "magnetic_order": "none"}, "notes_on_the_results": {"notes": ["The conductivity isn't settled, since at 600 K the calculated widths of its phonons are on average 9.0% of their frequencies, and we trust this perturbation theory only up to 8%. The fitted force constants give no imaginary phonon.", "The solution itself came to 2.03 W/(m K), as a mean over directions. That and the figures below may be far off, and count as no values. In our tests, crystals that were too anharmonic mostly came out at 0.4 to 0.9 times their measured conductivities, but CuI at 4 times. The force constants were fitted to the forces in 140 randomly displaced supercells, with Born charges found by perturbation theory with r²SCAN.", "By direction, the solution came to 0.81 W/(m K) along a, 1.78 along b and 3.52 along c. The lowest isn't settled, since much of it is tunnelling between modes, which this method overestimates across weakly bound layers or chains.", "The heat capacity is 2.09 MJ/(m³ K). In displacements as large as classical thermal motion's, the cubic forces are 26% of the harmonic ones. The strongest bonds set that figure, which says little of a loosely held atom. Over all the modes, most of which carry little heat, the phonons' widths are on average 9.0% of their frequencies. Four-phonon collisions make 18% of the scattering of those that carry the heat.", "Half of the heat is carried by phonons below 33 cm⁻¹, and nine tenths below 288, in a spectrum that reaches 534. Half is carried by free paths of over 9.8 nm, in modes that hold 2.3% of the heat capacity. Half is carried by phonons that are faster than 1.6 km/s, and half by those that live longer than 6.2 ps. These medians follow whichever modes still carry the heat, so more scattering can raise them.", "By frequency, in steps of 50 cm⁻¹ from zero, the shares of the heat are 64, 14, 5, 3, 3, 3, 3 and 1%, with 5% above 400. By branch, counted from the lowest at each wavevector, the first 6 carry 27, 21, 18, 2, 2 and 2%, and the other 18 together 27%.", "These are the 8 modes with the largest shares of the heat on this mesh of 1,287 wavevectors, each with its number of equivalent wavevectors, its frequency, speed and lifetime, and their joint share: branch 1 at q = (1/9, 0, 1/13), ×4, 12 cm⁻¹, 2.0 km/s, 68 ps, 2.1%; branch 3 at q = (0, 1/11, 0), ×2, 12 cm⁻¹, 2.2 km/s, 78 ps, 1.7%; branch 2 at q = (1/9, 1/11, 1/13), ×8, 14 cm⁻¹, 1.5 km/s, 48 ps, 1.5%; branch 2 at q = (0, 0, 1/13), ×2, 11 cm⁻¹, 2.1 km/s, 76 ps, 1.4%; branch 3 at q = (1/9, 0, 0), ×2, 13 cm⁻¹, 1.9 km/s, 70 ps, 1.3%; branch 3 at q = (1/9, 1/11, 0), ×4, 14 cm⁻¹, 1.6 km/s, 60 ps, 1.3%; branch 1 at q = (2/9, 1/11, 0), ×4, 14 cm⁻¹, 1.8 km/s, 61 ps, 1.2%; branch 1 at q = (2/9, 0, 1/13), ×4, 13 cm⁻¹, 1.8 km/s, 61 ps, 1.2%. The modes nearest Γ also stand for the longer waves that the mesh misses, so their shares, and those of the lowest frequencies, depend on the mesh. The four-phonon rates are sampled at random, so the lifetime and share of a mode that is scattered mostly that way can be far off.", "It would be 21% higher without four-phonon scattering, the same with one isotope of each element, and 1% lower by relaxation times, which treat every collision as resisting the flow. Tunnelling between modes gives 16% of it, or 0.32 W/(m K), which is left out of the shares of the heat above. Tunnelling isn't calculated again for any figure in grains, with one isotope or without four-phonon scattering. Our own correction for the longest sound waves, which phono3py's mesh samples poorly, gives 7% of the conductivity. In grains of 100 nm, whose walls scatter every phonon, it is 1.69 W/(m K), or 83% as much.", "At 600 K its phonons are strongly damped. Heat then also shifts their frequencies, which is left out, and can change the value by a third or more.", "In its harmonic spectrum, by frozen waves, a mode at Γ or on the zone's boundary is too soft, beside the calculation's noise, to be sure of its frequency or that it's real."]}, "run_times": {"this_property": ["Drawing of randomly displaced supercells: 1 s on 4 vCPUs (Intel Xeon).", "r²SCAN+rVV10 single point, 48 runs: from 6 s (40 atoms, 2×2×2 k-mesh) to 12 s (40 atoms, 6 k-points) on 16 vCPUs, summing to 6.5 min.", "r²SCAN+rVV10 single point, 96 runs: from 9 s (24 atoms, 2×2×2 k-mesh) to 20 s (32 atoms, 2×2×2 k-mesh) on 4 vCPUs (AMD EPYC), summing to 22 min.", "r²SCAN DFPT permittivity and Born charges with their ground state (8 atoms, 96 k-points, further k-points of its own for the field's response): 15 s on 16 vCPUs (AMD EPYC).", "phono3py and FourPhonon, phonon Boltzmann transport with three-phonon scattering and randomly sampled four-phonon processes, after a fit of force constants to given forces (8 atoms, 1,287 three-phonon q-points): 3.6 min on 16 vCPUs (AMD EPYC).", "Together these used 4.2 vCPU-hours."]}}